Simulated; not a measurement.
{"formula": "AgPbPuCl6", "space_group": "P4_2nm", "property": "relaxed structure and formation energy", "method": {"name": "r²SCAN+rVV10", "program": "dft", "known_error": "On compounds of Pa to Cm in our tests, with or without rVV10, it missed over 50 measured formation enthalpies by 0.07 to 0.08 eV per atom and 147 volumes by 2.2% on average."}, "notes": ["A learned potential took the relaxation's first steps, and DFT finished it. No distortion of lower symmetry was looked for, except any that an order of spins or orbitals brings, so the crystal may be unstable against one.", "The values with spin–orbit coupling rest on a further run, with no atom moved and the spins started along c. All the others leave it out. With Pa to Cm we haven't tested the coupling's effect on the formation energy against measurement, and it can differ much between functionals and between programs.", "The hull is built from a list of measured and predicted phases of these elements, in the same method. Most of those were relaxed by a learned potential and then loosely by DFT, which in a few left the potential's cell as it was.", "In our tests the cohesive energies of 22 transition metals missed by 0.4 eV per atom on average, and a compound carries its elements' errors in proportion.", "In our tests the cohesive energies of Th to Cm missed by up to 1 eV per atom.", "Without spin–orbit coupling, which lowers free atoms of Tl, Pb, Bi and Po, the cohesive energy is too high.", "The density takes Pu's mass number as 244.", "A label such as Cl1 counts that element's sites, in the structure's order.", "Our list of phases has no other structure of this formula, so none was compared.", "A partly filled 5f shell has several states in r²SCAN, and a calculation can end in one that is up to 0.1 eV per atom above the lowest, with another gap and another ranking of the magnetic orders.", "The moments on plutonium are the spins alone, without the orbital moment, which opposes the spin and is usually as large or larger. The real moments on plutonium, and their order, may be quite different, or they may vanish. With five 5f electrons plutonium's real moment is about 1 μB at most, and with six it is zero, so a larger spin here doesn't mean a larger real moment.", "Plutonium has no stable isotope, so this crystal is radioactive.", "With spin–orbit coupling a gap in r²SCAN+rVV10 is usually too narrow, so it needn't be nearer the real one than the gap without.", "r²SCAN+rVV10 can choose the wrong magnetic order, or give one to a crystal that really has none."], "caution": "Some of these results are doubtful; see the notes after them.", "values": {"formation_energy_eV_per_atom": -1.681, "energy_above_hull_meV_per_atom": 74, "cohesive_energy_eV_per_atom": 3.66, "band_gap_eV": 1.13, "gap_is_direct": true, "least_direct_gap_eV": 1.13, "density_g_per_cm3": 4.83, "volume_Å3_per_atom": 29.5, "magnetic_order": "ferromagnetic", "kind_of_order_is_decided_in_this_method": false, "net_moment_μB_per_formula_unit": 5.0, "formation_energy_with_spin_orbit_eV_per_atom": -1.632, "band_gap_with_spin_orbit_eV": 0.93, "dimensions_of_bonding": 3, "is_polar": true, "nearest_neighbours_Å": {"Pu–Cl": 2.71, "Ag–Cl": 2.73, "Pb–Cl": 2.85}, "neighbours": {"Ag": "6 Cl (4 at 2.73 and 2 at 2.74 Å) [AgCl₆ octahedron, angles 78 to 99°]", "Pb": "6 Cl (2 at 2.85, 2 at 2.88 and 2 at 2.89 Å) [PbCl₆ octahedron, angles 79 to 100°]", "Pu": "6 Cl (2 at 2.71, 2 at 2.73 and 2 at 2.74 Å) [PuCl₆ octahedron, angles 77 to 99°]", "Cl1": "1 Ag at 2.73 Å, 1 Pu at 2.74 Å and 1 Pb at 2.85 Å", "Cl2": "1 Ag at 2.73 Å, 1 Pu at 2.73 Å and 1 Pb at 2.88 Å", "Cl3": "1 Pu at 2.71 Å, 1 Ag at 2.74 Å and 1 Pb at 2.89 Å"}, "lowest_mixture_of_other_formulas": [{"formula": "PuCl3", "space_group": "P6_3/m", "share_of_atoms": 0.444, "formation_energy_eV_per_atom": -2.514, "structure_is_from": "the Materials Project"}, {"formula": "PbCl2", "space_group": "Pnma", "share_of_atoms": 0.333, "formation_energy_eV_per_atom": -1.464, "structure_is_from": "the Materials Project"}, {"formula": "AgCl", "space_group": "Fm-3m", "share_of_atoms": 0.222, "formation_energy_eV_per_atom": -0.673, "structure_is_from": "the Materials Project"}], "energy_above_that_mixture_meV_per_atom": 74}, "structure": {"cell": {"a": 6.456, "c": 12.741}, "sites": [["Ag", "2a", 0, 0, 0], ["Pb", "2a", 0, 0, 0.3326], ["Pu", "2a", 0, 0, 0.665], ["Cl", "4c", 0.1881, 0.1881, 0.833], ["Cl", "4c", 0.2012, 0.2012, 0.5065], ["Cl", "4c", 0.203, 0.203, 0.1583]], "relaxed_in": "r²SCAN+rVV10", "before_relaxation": {"source": "a calculated one from the Alexandria database", "space_group": "P4_2nm", "cell": {"a": 6.569, "c": 12.836}, "sites": [["Ag", "2a", 0, 0, 0], ["Pb", "2a", 0, 0, 0.3316], ["Pu", "2a", 0, 0, 0.6652], ["Cl", "4c", 0.1874, 0.1874, 0.8309], ["Cl", "4c", 0.1969, 0.1969, 0.5075], ["Cl", "4c", 0.2056, 0.2056, 0.1589]]}}, "notes_on_the_results": {"notes": ["The lowest orders that were compared lie within 1 meV per magnetic atom of each other, so in this method the crystal would order only below about 10 K, if at all, unless other pairs of spins couple more strongly.", "Through its 6 Cl, Ag shares edges with 1 Pb and 1 Pu, and corners with 4 Pb and 4 Pu. Through its 6 Cl, Pb shares edges with 1 Ag and 1 Pu, and corners with 4 Ag and 4 Pu. Through its 6 Cl, Pu shares edges with 1 Ag and 1 Pb, and corners with 4 Ag and 4 Pb.", "The formation energy is relative to fcc Ag, fcc Pb, distorted δ-Pu (not its usual form, antiferromagnetic in r²SCAN+rVV10, unlike the real metal) and Cl₂ molecules.", "The magnetic order is undecided, since the lowest states are too close to rank with confidence.", "The band gap is direct, at Γ. Both edges of the gap belong to the majority spin. The conduction bands are as low at A, to within 0.01 eV. r²SCAN puts the filled 5f levels of plutonium too high and the empty ones too low, so the real gap may be much wider than r²SCAN's, as it was by 1.5 to 2 eV in our tests of three dioxides.", "Spin–orbit coupling changes the gap by at most a third, and on average narrows the direct gaps by under a third of the least one, so the bands are taken not to be inverted by it.", "A run with spin–orbit coupling can settle in several states, so it was started both afresh and from the saved density of a run without the coupling. The start from the density gives the values with the coupling, since it ended 23 meV per Pu atom below the fresh start, which had a gap of 0.89 eV. These starts can't rule out a still lower state. Each run that read the density was on the DFT code, and its time includes a repeat of the run that saved it."]}, "run_times": {"relaxation_and_ground_state": ["The learned potential PET-OMat, first guess at the structure, which DFT may not use (18 atoms): 21 s on 4 vCPUs (AMD EPYC).", "r²SCAN+rVV10 single point, 5 runs (18 atoms, spin-polarised): from 95 s (18 k-points, light settings) to 3.0 min (16 k-points) on 4 vCPUs (Intel Xeon), summing to 9.7 min.", "r²SCAN+rVV10 single point, 8 runs (spin-polarised): from 35 s (36 atoms, 8 k-points, light settings) to 3.6 min (36 atoms, 32 k-points) on 16 vCPUs (Intel Xeon), summing to 10 min.", "r²SCAN+rVV10 relaxation (18 atoms, 16 k-points, spin-polarised, 6 steps): 2.3 min on 16 vCPUs (Intel Xeon).", "r²SCAN+rVV10 single point with band energies, 3 runs (18 atoms, spin-polarised): from 51 s (18 k-points, bands at 17 k-points) to 1.7 min (64 k-points, bands at 29 k-points) on 16 vCPUs (Intel Xeon), summing to 3.8 min.", "r²SCAN+rVV10+SOC single point with band energies, 2 runs (18 atoms, 18 k-points): 3.9 min (bands at 17 k-points) and 20 min (with a search for the band edges over many further k-points) on 16 vCPUs (Intel Xeon).", "r²SCAN+rVV10+SOC single point with band energies, 2 runs (18 atoms, 18 k-points): 12 min (bands at 17 k-points) and 49 min (with a search for the band edges over many further k-points) on 4 vCPUs (Intel Xeon).", "Together these used 15 vCPU-hours."]}}